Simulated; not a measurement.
{"material": "amorphous Si₉₃Zr₇ oxide", "nominal_atomic_percent": {"O": 66.67, "Si": 31.0, "Zr": 2.33}, "how_its_cells_were_made": "The learned potential PET-MAD-S 1.6 cooled 6 melts of about 100 atoms (starting temperature 4400 to 4500 K) at 96 to 99 K/ps, with its pressure corrected to DFT's, to 45% of their starting temperature, and then to 300 K in a few ps. VASP, in r²SCAN+rVV10 without spin, then relaxed each glass's atoms and volume at 0 K. Springs kept the hot anions from pairing. So fast a quench leaves more disorder than a real glass has, and the composition may really crystallise or unmix.", "cell": "Number 5 of 6. One cell's values scatter about the glass's.", "atoms_in_the_cell": {"O": 68, "Si": 31, "Zr": 3}, "structure": {"method": "A learned potential's quench, last relaxed in r²SCAN+rVV10 by our DFT code.", "cubic_cell_side_angstrom": 11.317, "positions_angstrom": {"O": [[3.18, 5.8, 5.5], [5.98, 9.84, 11.31], [10.45, 10.43, 5.19], [10.15, 6.87, 0.77], [8.21, 1.79, 5.29], [3.91, 10.94, 6.81], [5.76, 7.55, 4.26], [0.12, 8.92, 8.62], [6.08, 5.04, 10.65], [9.38, 2.38, 7.77], [1.13, 0.8, 4.65], [5.15, 0.07, 9.05], [6.85, 2.53, 7.36], [4.16, 6.6, 9.06], [8.83, 4.57, 1.08], [2.67, 0.8, 8.85], [1.4, 9.74, 3.95], [0.05, 4.7, 1.67], [0.86, 8.15, 1.91], [10.61, 3.68, 9.46], [7.8, 0.37, 10.02], [3.29, 8.43, 5.89], [5.56, 10.02, 4.32], [1.44, 7.1, 7.09], [3.77, 8.45, 10.94], [7.95, 9.29, 8.77], [8.1, 3.58, 9.75], [1.46, 10.19, 6.56], [9.62, 2.07, 0.46], [6.1, 7.39, 10.44], [5.47, 7.84, 1.65], [10.36, 6.0, 5.8], [5.52, 4.65, 8.28], [1.72, 7.22, 9.72], [3.53, 0.78, 0.04], [7.07, 2.74, 0.65], [6.77, 6.8, 8.25], [7.46, 0.09, 2.99], [11.09, 4.06, 4.24], [8.01, 9.11, 4.47], [6.47, 3.28, 3.63], [3.32, 8.18, 3.0], [1.12, 1.79, 10.72], [2.11, 4.72, 3.27], [8.79, 2.61, 2.84], [10.73, 6.45, 8.45], [1.35, 7.26, 4.43], [3.09, 9.04, 8.44], [9.68, 9.01, 2.26], [8.82, 7.63, 7.01], [5.01, 0.01, 1.96], [10.67, 9.17, 11.18], [4.41, 5.78, 3.09], [4.18, 2.39, 2.21], [10.14, 11.03, 9.36], [10.83, 0.22, 2.64], [2.28, 0.36, 2.28], [9.67, 6.0, 3.19], [4.08, 3.58, 4.56], [1.31, 10.59, 10.4], [8.84, 5.0, 7.66], [4.37, 2.19, 7.57], [6.47, 8.78, 6.55], [8.54, 4.32, 4.87], [8.23, 0.16, 7.4], [5.23, 1.17, 4.25], [5.74, 2.54, 9.8], [0.98, 2.45, 2.55]], "Si": [[6.51, 8.84, 4.92], [2.31, 7.13, 5.74], [1.73, 8.33, 3.26], [10.69, 8.32, 1.25], [3.44, 4.99, 4.11], [0.75, 3.97, 2.94], [2.19, 0.64, 10.37], [9.22, 3.8, 8.62], [4.99, 2.63, 3.65], [4.06, 0.67, 8.02], [6.72, 3.6, 10.6], [8.14, 1.7, 6.91], [5.73, 6.12, 9.34], [0.73, 10.61, 5.16], [2.95, 9.63, 6.93], [5.57, 3.09, 8.18], [9.92, 5.13, 4.53], [8.48, 10.8, 8.86], [0.7, 7.41, 8.48], [5.91, 11.27, 3.39], [3.24, 7.82, 9.54], [11.27, 9.87, 9.89], [9.99, 5.56, 1.66], [3.66, 0.92, 1.72], [7.43, 8.13, 7.68], [8.59, 2.98, 1.3], [5.35, 8.34, 0.12], [7.96, 2.98, 4.19], [9.68, 6.31, 7.22], [0.89, 0.92, 3.03], [4.75, 7.37, 3.0]], "Zr": [[10.58, 1.86, 10.15], [9.24, 10.42, 3.55], [5.95, 0.35, 10.79]]}}, "density": {"method": "The volume that VASP's r²SCAN+rVV10 gave after the learned potential's quench.", "known_error": "It was 4% from the measured density (root mean square) in 45 oxide glasses and dense films.", "g_per_cm3": 2.56}, "thermal_conductivity": {"method": "Calculated by the harmonic theory of Allen and Feldman, in r²SCAN+rVV10 without spin, by our plane-wave PAW DFT code. That relaxed the cell's atoms again at its volume, to 0.003 eV/Å, and found its force constants by perturbation theory, at 500 eV and Γ. They were interpolated to 4×4×4 wavevectors, with the long-ranged forces of the Born charges. A mode's diffusivity sums its couplings to the others by the heat flux, and we gave that sum's delta function a Gaussian's standard deviation of 1.5 meV, which is four spacings of the lower half of the modes. The modes have Bose–Einstein statistics, and the structure is frozen at every temperature. Anharmonicity, the long free paths of sound waves, any electrons' heat and a film's interfaces are left out.", "known_error": "It usually reads low, and it failed its check on films. For about 55 bulk oxide glasses at room temperature, it gave a median 0.8 of the measured value, and 0.65 to 1.1 for eight in ten. About a quarter of those were measured as diffusivities, which we multiplied by our own heat capacities. For 19 oxide and nitride films the median was 0.8 too, but that range was 0.5 to 1.6, and it predicted the changes between one laboratory's films no better than assuming none. In–Zn and In–Ga–Zn oxides read 0.45 to 0.75, and no oxide of Hf or Zr could be checked. Other temperatures are nearly unchecked, and the cold values can be much lower still, as Si₃N₄'s was at 100 K.", "at_300_k_w_per_m_k": 0.841, "along_x_y_and_z_at_300_k_w_per_m_k": [0.834, 0.895, 0.793], "by_temperature_w_per_m_k": {"100 K": 0.421, "150 K": 0.581, "200 K": 0.694, "250 K": 0.777, "300 K": 0.841, "400 K": 0.93, "500 K": 0.987, "600 K": 1.02}}, "dielectric_response": {"method": "Perturbation theory in r²SCAN+rVV10 by our DFT code, on a shifted 2×2×2 mesh, with the ions' part from the harmonic modes at Γ. One soft mode can dominate that part in a cell.", "known_error": "These weren't themselves checked against measurements. In 356 oxide cells both constants were a median 2% above those of a method in VASP, whose static constant erred by about 25% against measured oxides. That one was 1.6 to 1.8 times too high for five of nine films with much La or Zr, and only 0.4 to 0.6 of the four highest measured constants, those of Nb₂O₅, SrTa₂O₆, LaLuO₃ and a bismuth borate.", "electronic_dielectric_constant": 2.36, "static_dielectric_constant": 5.04, "mean_born_charges_e": {"O": -1.67, "Si": 3.26, "Zr": 4.21}}, "run_times": ["r²SCAN+rVV10 relaxation, perturbation theory with a field and Allen–Feldman sums in our DFT code (102 atoms): 479 s on 16 vCPUs (AMD EPYC)."]}